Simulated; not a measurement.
{"formula": "Bi2TeO6", "space_group": "Cmce", "property": "phonon spectrum", "method": {"name": "harmonic phonons by finite displacements in r²SCAN", "program": "Our DFT code for the forces and phonopy 4.13 for the interpolation, with our own scripts for the force constants and sums", "known_error": "In our tests of r²SCAN, 11 of 136 crystals with a measured structure had an imaginary mode, and in 7 crystals whose lowest mode was at 20i to 73i cm⁻¹, VASP's lay within 9 cm⁻¹ of it."}, "notes": ["The force constants are from frozen waves at 6 distinct wavevectors, on a superlattice that is at least 10 Å across.", "The LO–TO splitting is from Born charges and ε∞ found by perturbation theory in our DFT code with r²SCAN.", "The zone's boundary is listed only where a wave doubles the cell.", "The dispersion's lines are in the reciprocal axes of the conventional cell, and run from Γ up to the wave that doubles the primitive cell. A point with * is interpolated, which is least sure for the lowest branches, and can make a real mode imaginary. At ζ = 0 the longitudinal modes have their shift for that direction.", "A negative frequency is an imaginary one.", "Wavevectors q are in the reciprocal axes of the conventional cell.", "The vibrations are calculated without spin–orbit coupling, which can shift them with such heavy atoms.", "The remaining notes are on the crystal's structure and ground state.", "A real form can lie above another if it is made at high pressure or temperature. DFT can also misrank two forms, as r²SCAN puts rutile above anatase, and hcp Co above bcc."], "caution": "Some of these results are doubtful; see the notes after them.", "values": {"has_imaginary_modes": true, "most_imaginary_frequency_cm-1": -112, "most_imaginary_at": "q = (1, 0, 0)", "highest_frequency_cm-1": 811, "optical_frequencies_at_gamma_cm-1": [-112, -25, 69, 69, 70, 81, 95, 100, 100, 103, 130, 167, 170, 172, 191, 196, 201, 224, 227, 240, 246, 247, 262, 271, 273, 303, 314, 319, 322, 323, 326, 357, 370, 386, 393, 411, 414, 422, 476, 478, 503, 542, 548, 613, 624, 654, 677, 717, 728, 731, 810], "frequencies_at_zone_boundary_cm-1": {"q = (1, 0, 0)": [-112, -11, -10, 41, 67, 72, 72, 72, 74, 83, 97, 104, 106, 156, 158, 166, 183, 193, 199, 207, 223, 224, 233, 249, 252, 256, 260, 271, 295, 316, 320, 325, 325, 328, 373, 379, 385, 400, 412, 419, 455, 475, 478, 532, 549, 562, 613, 635, 654, 675, 718, 729, 773, 810], "q = (1/2, 1/2, 0)": [47, 47, 69, 69, 72, 72, 93, 93, 102, 102, 127, 127, 139, 139, 152, 152, 171, 171, 220, 220, 233, 233, 252, 252, 255, 255, 289, 289, 326, 326, 347, 347, 375, 375, 387, 387, 393, 393, 406, 406, 426, 426, 500, 500, 530, 530, 643, 643, 661, 661, 721, 721, 793, 793], "q = (1, 0, 1/2)": [50, 50, 52, 52, 90, 90, 97, 97, 99, 99, 112, 112, 120, 120, 159, 159, 173, 173, 196, 196, 207, 207, 264, 264, 267, 267, 300, 300, 334, 334, 356, 356, 369, 369, 382, 382, 390, 390, 407, 407, 435, 435, 476, 476, 549, 549, 636, 636, 646, 646, 713, 713, 802, 802], "q = (0, 0, 1/2)": [50, 50, 60, 60, 88, 88, 93, 93, 98, 98, 110, 110, 119, 119, 160, 160, 174, 174, 196, 196, 211, 211, 259, 259, 262, 262, 312, 312, 335, 335, 360, 360, 360, 360, 383, 383, 388, 388, 409, 409, 428, 428, 483, 483, 548, 548, 636, 636, 652, 652, 711, 711, 804, 804], "q = (1/2, 1/2, 1/2)": [57, 57, 58, 58, 75, 75, 80, 80, 103, 103, 144, 144, 147, 147, 153, 153, 160, 160, 213, 213, 238, 238, 240, 240, 290, 290, 304, 304, 358, 358, 371, 371, 376, 376, 400, 400, 402, 402, 431, 431, 433, 433, 487, 487, 496, 496, 630, 630, 670, 670, 719, 719, 787, 787]}, "dispersion_cm-1": {"(ζ, 0, 0)": {"ζ = 0": [-112, 0, 0, 0, 64, 69, 69, 70, 81, 95, 100, 100, 103, 130, 167, 170, 172, 191, 196, 209, 224, 239, 246, 247, 262, 271, 273, 295, 303, 314, 319, 322, 326, 357, 370, 386, 393, 411, 414, 422, 467, 476, 478, 503, 542, 548, 613, 624, 677, 717, 725, 728, 731, 810], "ζ = 1/2*": [44, 52, 64, 69, 69, 81, 86, 98, 100, 105, 125, 128, 138, 139, 152, 153, 165, 178, 219, 221, 231, 235, 247, 252, 257, 258, 288, 290, 319, 337, 341, 349, 376, 377, 383, 384, 396, 397, 405, 406, 421, 430, 499, 501, 530, 531, 638, 649, 659, 662, 717, 724, 792, 794], "ζ = 1": [-112, -11, -10, 41, 67, 72, 72, 72, 74, 83, 97, 104, 106, 156, 158, 166, 183, 193, 199, 207, 223, 224, 233, 249, 252, 256, 260, 271, 295, 316, 320, 325, 325, 328, 373, 379, 385, 400, 412, 419, 455, 475, 478, 532, 549, 562, 613, 635, 654, 675, 718, 729, 773, 810]}, "(0, ζ, 0)": {"ζ = 0": [-112, -25, 0, 0, 0, 69, 69, 70, 81, 95, 100, 103, 130, 139, 170, 170, 172, 191, 196, 201, 224, 227, 240, 246, 247, 262, 271, 275, 303, 314, 319, 322, 323, 326, 370, 379, 386, 393, 414, 422, 454, 476, 478, 542, 548, 563, 613, 624, 654, 677, 717, 731, 774, 810], "ζ = 1/2*": [-112, -21, 2, 28, 40, 68, 71, 71, 76, 94, 99, 104, 122, 140, 167, 168, 178, 195, 195, 203, 224, 226, 236, 247, 248, 261, 265, 273, 298, 315, 321, 324, 324, 325, 372, 382, 382, 397, 413, 421, 455, 475, 478, 536, 550, 563, 613, 630, 654, 676, 717, 730, 773, 810], "ζ = 7/12*": [-112, -19, -2, 32, 47, 67, 71, 72, 75, 93, 98, 104, 118, 143, 167, 167, 180, 194, 196, 204, 224, 226, 235, 248, 248, 260, 264, 272, 297, 315, 321, 324, 325, 325, 372, 381, 382, 397, 412, 420, 455, 475, 478, 535, 550, 562, 613, 631, 654, 676, 717, 730, 773, 810], "ζ = 1": [-112, -11, -10, 41, 67, 72, 72, 72, 74, 83, 97, 104, 106, 156, 158, 166, 183, 193, 199, 207, 223, 224, 233, 249, 252, 256, 260, 271, 295, 316, 320, 325, 325, 328, 373, 379, 385, 400, 412, 419, 455, 475, 478, 532, 549, 562, 613, 635, 654, 675, 718, 729, 773, 810]}, "(0, 0, ζ)": {"ζ = 0": [-112, -25, 0, 0, 0, 69, 70, 81, 89, 95, 100, 101, 103, 130, 167, 170, 172, 191, 197, 201, 224, 227, 240, 247, 262, 268, 273, 303, 314, 319, 322, 323, 326, 357, 370, 386, 393, 411, 414, 422, 475, 476, 478, 503, 542, 548, 613, 624, 654, 717, 721, 728, 757, 810], "ζ = 1/4*": [-55, 22, 39, 63, 65, 70, 78, 83, 88, 98, 100, 108, 108, 135, 152, 164, 169, 180, 196, 197, 229, 232, 239, 254, 260, 283, 289, 296, 329, 330, 333, 341, 359, 361, 366, 368, 388, 401, 406, 412, 461, 475, 478, 479, 544, 551, 620, 634, 649, 682, 716, 719, 786, 809], "ζ = 1/2": [50, 50, 60, 60, 88, 88, 93, 93, 98, 98, 110, 110, 119, 119, 160, 160, 174, 174, 196, 196, 211, 211, 259, 259, 262, 262, 312, 312, 335, 335, 360, 360, 360, 360, 383, 383, 388, 388, 409, 409, 428, 428, 483, 483, 548, 548, 636, 636, 652, 652, 711, 711, 804, 804]}}, "density_of_states": {"bin_width_cm-1": 50, "percent_of_modes": [3, 14, 8, 10, 7, 8, 8, 12, 6, 5, 4, 0, 4, 3, 4, 3, 1], "percent_imaginary": 0.5}, "mean_frequency_cm-1": null, "zero_point_energy_meV_per_atom": null, "vibrational_entropy_J_per_K_mol_atoms": null, "isochoric_heat_capacity_J_per_K_mol_atoms": null}, "structure": {"cell": {"a": 5.387, "b": 16.665, "c": 5.386}, "sites": [["Bi", "8f", 0, 0.1729, 0.4869], ["Te", "4a", 0, 0, 0], ["O", "8e", 0.25, 0.2483, 0.25], ["O", "8e", 0.25, 0.4721, 0.25], ["O", "8f", 0, 0.1094, 0.0778]], "relaxed_in": "r²SCAN", "starting_structure": "a calculated one from the Materials Project"}, "ground_state": {"method": "r²SCAN", "program": "our DFT code", "energy_above_hull_meV_per_atom": 8, "magnetic_order": "none"}, "notes_on_the_results": {"notes": ["There are imaginary modes at 2 of the 6 wavevectors that were calculated. The lowest calculated mode is 112i cm⁻¹ at the zone-boundary point q = (1, 0, 0). It has 100% of its kinetic energy on O. O moves furthest. So the crystal would distort at 0 K, unless zero-point motion prevents it. Heat can make such a structure stable, which harmonic phonons can't show.", "The optical frequencies at Γ are without the shift of the longitudinal modes, which takes none above the highest.", "The sums over the modes don't count as values, since they need every mode to be real. With every imaginary mode, which is 0.5% of all, taken as a real one of the same size, the sums over the zone give a mean frequency of 322 cm⁻¹, a zero-point energy of 59.9 meV per atom, and at 298 K an entropy of 23.5 and a heat capacity of 19.8 J/(K·mol of atoms). The lowest gap in the spectrum runs from 563 to 613 cm⁻¹.", "The remaining notes are on the crystal's structure and ground state.", "The crystal lies 8 meV per atom above another structure of this formula, one from our own calculations in space group P2_1/c.", "Without spin–orbit coupling, a wide gap in r²SCAN of an oxide of Bi is typically within about 10% of the measured edge of absorption."]}, "run_times": {"this_property": ["Our DFT code, r²SCAN single point (18 atoms, 96 k-points): 8 s on 4 vCPUs (AMD EPYC).", "Our DFT code, r²SCAN single point, 76 runs: from 7 s (18 atoms, 96 k-points) to 67 s (36 atoms, 48 k-points) on 16 vCPUs, summing to 29 min.", "Our DFT code, r²SCAN DFPT permittivity and Born charges with their ground state (18 atoms, 75 k-points, 144-point k-mesh for the field's response in a reduced basis): 3.0 min on 16 vCPUs (Intel Xeon).", "phonopy, phonon spectrum and thermal properties from given force constants (18 atoms): 12 s on 4 vCPUs (Intel Xeon).", "phonopy, phonon density of states from given force constants (18 atoms): 4 s on 4 vCPUs (Intel Xeon).", "phonopy, phonon dispersion from given force constants (18 atoms): 1 s on 4 vCPUs (Intel Xeon).", "Together these used 8.7 vCPU-hours."]}}